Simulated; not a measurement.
{"formula": "Bi(CO3)F", "space_group": "P-62m", "property": "Pockels effect", "method": {"name": "r²SCAN perturbation theory for χ⁽²⁾, the Raman tensors, the Born charges and the vibrations at Γ, in a clamped cell at 0 K and at low optical frequency", "program": "The DFT code, with our own scripts for combining those by Veithen, Gonze and Ghosez's formula", "known_error": "In our tests of χ⁽²⁾, from which the electrons' part follows, on 17 crystals with gaps over 1.5 eV in r²SCAN, a main entry was typically 15% from the one measured with infrared light and at worst 3 times it, in NaNO₂, and small entries were far rougher."}, "notes": ["The electrons' response keeps r²SCAN's own gap, which is about 3.8 eV on its k-mesh, though a mesh can miss the band edges. The electrons' part of r doesn't rest on the vibrations, and is given for its own best directions.", "The tests that give the known error had no compound of Bi.", "The values leave out spin–orbit coupling.", "The remaining notes are on the crystal's structure and ground state.", "With spin–orbit coupling a gap in r²SCAN is usually too narrow, so it needn't be nearer the real one than the gap without."], "values": {"largest_r_pm_per_V": null, "largest_n3r_pm_per_V": null, "largest_n3r_over_the_permittivity_along_the_field_pm_per_V": null, "largest_electrons_part_pm_per_V": 0.54, "refractive_indices_for_light_polarised": {"across c": 1.96, "along c": 2.195}}, "structure": {"cell": {"a": 7.118, "c": 4.836}, "sites": [["Bi", "3f", 0.3235, 0, 0], ["C", "3g", 0.6077, 0, 0.5], ["O", "3g", 0.4258, 0, 0.5], ["O", "6i", 0.6931, 0, 0.2677], ["F", "1a", 0, 0, 0], ["F", "2c", "1/3", "2/3", 0]], "relaxed_in": "r²SCAN", "starting_structure": "a guess, made by putting other elements into another crystal's structure, and relaxing or resizing it with learned potentials"}, "ground_state": {"method": "r²SCAN", "program": "dft", "energy_above_hull_meV_per_atom": 13, "magnetic_order": "none"}, "notes_on_the_results": {"notes": ["No r is given. A vibration at Γ is imaginary, at 128i cm⁻¹, so in r²SCAN the crystal would distort, unless zero-point motion or heat holds it. The ions' response is given only at a minimum. That vibration's kinetic energy is 77% O and 18% F. Moving the atoms along the vibration at 128i cm⁻¹ would lower the space group to P31m.", "The remaining notes are on the crystal's structure and ground state.", "Without spin–orbit coupling, a wide gap in r²SCAN of an oxide of Bi is typically within about 10% of the measured edge of absorption."]}, "run_times": {"this_property": ["r²SCAN DFPT Raman tensors and χ⁽²⁾ with their ground state (18 atoms, 36 k-points, 80-point k-mesh for the density and further k-points of its own for the field's response): 2.6 min on 16 vCPUs (Intel Xeon).", "r²SCAN DFPT Γ-point phonons, permittivity and Born charges with their ground state (18 atoms, 80 k-points, further k-points of its own for the field's response): 31 s on 16 vCPUs (AMD EPYC).", "Together these used 50 vCPU-minutes."]}}